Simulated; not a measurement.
{"formula": "La2PtSi2", "space_group": "C2/m", "property": "band gap", "method": {"name": "HSE06, without phonons or spin–orbit coupling", "program": "dft", "known_error": "In our tests HSE06 closed several narrow gaps, of up to 0.3 eV, and an optical one of 0.75 eV. A zero can also be false where the real crystal has a lower symmetry."}, "structure": {"cell": {"a": 11.228, "b": 4.33, "c": 11.03, "beta": 117.74}, "sites": [["La", "4i", 0.108, 0, 0.4028], ["La", "4i", 0.287, 0, 0.8567], ["Pt", "4i", 0.4523, 0, 0.1898], ["Si", "4i", 0.0365, 0, 0.9138], ["Si", "4i", 0.3984, 0, 0.3881]], "relaxed_in": "r²SCAN", "starting_structure": "a calculated one from the Alexandria database"}, "values": {"band_gap_eV": 0.0, "band_gap_with_spin_orbit_eV": null}, "ground_state": {"method": "r²SCAN", "program": "dft", "energy_above_hull_meV_per_atom": 16, "band_gap_eV": 0.0, "band_gap_with_spin_orbit_eV": 0.0, "magnetic_order": "none"}, "notes_on_the_results": {"notes": ["HSE06 with spin–orbit coupling wasn't run, since so plain a metal would have no gap with it either."]}, "run_times": {"this_property": ["HSE06 single point with band energies (10 atoms, 100 k-points, bands at 13 k-points): 42 s on 16 vCPUs (AMD EPYC)."]}}